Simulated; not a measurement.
{"formula": "GaSI", "space_group": "Pca2_1", "property": "refractive index and optical absorption", "method": {"name": "r²SCAN+rVV10 by independent particles, moved to HSE06's gap, without excitons, local fields, phonons or spin–orbit coupling", "program": "dft", "known_error": "In our tests on 54 crystals with direct gaps over 1.2 eV, it missed the refractive index measured below the gap by 3% on average, while Abbe numbers were about a quarter too high, and absorption near the edge was often only half the measured."}, "notes": ["Local fields would lower the index and the absorption most for light polarised perpendicular to its layers. In our tests on four layered semiconductors, that index less the one within the layers was 0.2 to 0.6 too high, so a large birefringence may be half the real one, and a small one many times too small or of the wrong sign. If p, d or f levels of I form a band edge, spin–orbit coupling mixes them, which can shrink the spread between polarisations.", "The onsets share the error of HSE06's gap. In our tests on 150 semiconductors to which it gave 1 to 4 eV, HSE06 missed the measured gap by 0.3 eV on average, and was up to about 1 eV too narrow in ionic ones.", "The remaining notes are on the crystal's structure and ground state.", "The gap in r²SCAN+rVV10 is typically 20 to 30% too narrow, by our tests.", "With spin–orbit coupling a gap in r²SCAN+rVV10 is usually too narrow, so it needn't be nearer the real one than the gap without."], "caution": "Some of these results are doubtful; see the notes after them.", "values": {"refractive_index_at_long_wavelengths": 2.22, "electronic_permittivity": 4.91, "refractive_index_at_589_nm": 2.33, "refractive_index_at_589_nm_by_polarisation": {"along a": 2.23, "along b": 2.45, "along c": 2.29}, "birefringence_at_long_wavelengths": 0.181, "birefringence_at_589_nm": 0.216, "abbe_number": 14, "onset_of_direct_absorption_at_1_per_μm_eV": 3.25, "onset_above_band_gap_eV": 0.03, "onset_of_direct_absorption_at_10_per_μm_eV": 3.72, "direct_absorption_at_589_nm_per_μm": 0, "efficiency_of_an_ideal_solar_cell_0.5_μm_thick_by_direct_absorption_percent": 2.5}, "structure": {"cell": {"a": 6.447, "b": 9.297, "c": 6.065}, "sites": [["Ga", "4a", 0.0875, 0.1106, 0], ["S", "4a", 0.0706, 0.0974, 0.3824], ["I", "4a", 0.0307, 0.6482, 0.3782]], "relaxed_in": "r²SCAN+rVV10", "starting_structure": "a calculated one, made by putting other elements into a structure from the Materials Project or the Crystallography Open Database and relaxing it with the learned potential PET-OMat"}, "ground_state": {"method": "r²SCAN+rVV10", "program": "dft", "energy_above_hull_meV_per_atom": 0, "magnetic_order": "none"}, "notes_on_the_results": {"notes": ["Every transition is moved up by 0.59 eV, which makes the least direct gap 3.22 eV, as in HSE06. That is also its band gap.", "The transition across r²SCAN+rVV10's least direct gap, at Γ, is allowed: its Kane energy 2|p|²/m is 3.30 eV, as a mean over polarisations (3.4 along a, 0.00 along b and 6.5 along c). That is summed over the 2 transitions within about 0.03 eV of the lowest.", "Some polarisation reaches 1 per μm at 3.22 eV, and at 3.51 eV all of them do, a spread of 0.29 eV. By axis, it is first reached at 3.26 eV along a, 3.51 eV along b and 3.22 eV along c.", "Up to 10 eV, the mean ε₂, smoothed by 0.1 eV, has peaks of 4.2 at 4.6 eV, 7.4 at 6.3 eV and 6.7 at 8.6 eV.", "Spin–orbit coupling, which is left out, narrows the least direct gap by 0.31 eV, and may move the onsets by as much. A solar cell's efficiency could be far from this one.", "The remaining notes are on the crystal's structure and ground state.", "Learned potentials relaxed some other structures of this formula and put them higher, and DFT didn't calculate them, so one may still be lower."]}, "run_times": {"this_property": ["HSE06 single point with band energies (12 atoms, 24 k-points, bands at 5 k-points): 47 s on 16 vCPUs (Intel Xeon).", "r²SCAN+rVV10 single point with independent-particle optics (12 atoms, 75 k-points, 136 bands, k·p interpolation between the k-points): 97 s on 4 vCPUs (Intel Xeon).", "r²SCAN+rVV10 single point with independent-particle optics (12 atoms, 75 k-points, 1 k-point for the optics, 27 empty bands): 64 s on 4 vCPUs (Intel Xeon).", "Together these used 23 vCPU-minutes."]}}